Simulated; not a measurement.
{"fragment": "I2", "formula": "I2", "face": "Ir(111)", "about": "Part of a network of reactions for the thermal atomic layer deposition of Ir on itself. The slab was cut from the crystal at rev-vdW-DF2's lattice (a = 3.859 Å), and is 11.1 Å thick, with its lowest 67% of atoms held. In rev-vdW-DF2's tests of this slab with Cl, CO and an adatom, a finer k-mesh than the energies' moved an energy of adsorption by up to 0.02 eV (1.0%), a wider cell (where the site was the same) by 0.05 eV (2.3%), and more held layers by 0.06 eV (2.9%), where the percentages are of those energies' mean size.", "method": "Plane-wave PAW DFT. rev-vdW-DF2 made the structures and vibrations, from starts that learned potentials proposed, and r²SCAN+rVV10, optB88-vdW and RPBE are single points on those structures. optB88-vdW is close kin to rev-vdW-DF2, so their agreement shows little, and RPBE has no dispersion, so it binds large fragments too weakly. A star marks what is adsorbed. Each fragment is alone in its cell on a clean face, where a film that grows is crowded and rough. Energies are electronic, with no zero-point energy unless they say so. The slab is Ir96, with its lowest 64 atoms held, in a cell of 1.03 nm² by 27.5 Å, with a dipole correction. Its k-mesh is 2×2 shifted for structures and 3×3 shifted for energies, which are extrapolated from a Gaussian smearing of 0.2 eV. Each energy had a search for lower electronic states. rev-vdW-DF2's also tested for a magnet, and the other methods have spin only where it found one. Free molecules and solids were relaxed in rev-vdW-DF2 too, in cells and meshes of their own, and each method has one cutoff for them and the slab. Atoms count as bonded within 1.22 times the sum of their covalent radii plus 0.1 Å, and hollows of different stacking aren't told apart. Wavenumbers are with the slab held still, so by the reduced mass the stretch of a bond to one of its atoms is too low, by up to about half where that atom is much the lighter.", "search": "The learned potential PET-MAD relaxed 40 starts, which were made by docking it at random sites. Another learned potential relaxed 48 more starts. DFT relaxed 2 of the proposed structures.", "known_errors": ["Against 9 binding energies of H, O and small molecules on Ru, Rh and Ir, derived from measurements, the mean absolute error was 0.33 eV (29% of the mean size) in rev-vdW-DF2, 0.49 (43%) in r²SCAN+rVV10, 0.33 (29%) in optB88-vdW and 0.29 (25%) in RPBE. In rev-vdW-DF2, all of them were too strong. RPBE's error is mostly that of NH₃ and two alkanes, which it binds too weakly or not at all. In rev-vdW-DF2, 7 differences between them of over 0.2 eV (0.61 on average) were 25% off, and 100% had the right sign. So rev-vdW-DF2 missed our pass mark (0.2 eV and 25%, with differences under 50% off and 85% right in sign). Trends between faces are barely tested. No measured case had a halogen, a precursor or a large ligand, or was on Mo or a compound.", "A random 75 early fragments were searched again, about three times as hard and from another seed. In rev-vdW-DF2 that found a state over 0.1 eV lower (3% of a mean formation energy) in 6 of them, by at most 0.8 eV. The larger ones among them had had about 50 to 65 starts on PET-MAD, where later ones have 112."], "first_starts_that_became_something_else_on_PET-MAD": {"2 I*": 40}, "outcome": "No minimum was found in which it stays whole. In rev-vdW-DF2 the lowest of its starts relaxed to 2 I*.", "run_times": ["a search for a fragment's poses with the learned potential PET-MAD (98 atoms): 162 s on 16 vCPUs (AMD EPYC).", "relaxations with a learned potential, and not DFT (98 atoms): 8 s on one shared H100.", "rev-vdW-DF2 relaxation of a slab, 3 runs (96 to 98 atoms): 58 to 178 s each on 16 vCPUs (AMD EPYC).", "rev-vdW-DF2 single point on a slab, with a search for lower electronic states, 2 runs (96 atoms): 30 to 457 s each on 16 vCPUs (AMD EPYC).", "r²SCAN+rVV10 single point on a slab, with a search for lower electronic states (96 atoms): 206 s on 16 vCPUs (AMD EPYC).", "optB88-vdW single point on a slab, with a search for lower electronic states (96 atoms): 52 s on 16 vCPUs (AMD EPYC).", "RPBE single point on a slab, with a search for lower electronic states (96 atoms): 39 s on 16 vCPUs (AMD EPYC)."]}